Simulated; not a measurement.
{"material": "amorphous Sn₀.₆Zr₀.₄O₂ on 4H-SiC", "family": "amorphous insulators on GaN and silicon carbide", "design": {"channel": "4H-SiC", "host": "Sn", "guest": "Zr", "share": 0.4, "nitrogen": 0}, "what": "one periodic stack of amorphous Sn₀.₆Zr₀.₄O₂ and 4H-SiC(0001), with two interfaces", "formula": "Sn20Zr13C120H24O78Si120", "method": "Quenched from the melt with the learned potential PET-MAD, and partly relaxed in r²SCAN with the channel's inner planes held. The barriers use this stack's line-up, HSE06 edges for the channel, and dielectric-dependent PBE0 edges for the vibrating glass. The channel is two mirrored halves, whose backs are capped with hydrogen and face each other across a gap.", "check_against_measurements": {"summary": "Barriers for holes were compared with 18 photoemission values from three groups, mostly of simple oxides on GaN. A change of insulator within one group's values was 0.63 eV off, against 1.03 eV for predicting no change, but among the metal oxides alone it was hardly better than predicting no change. Barriers for electrons failed the same check (1.6 eV off, no better than no change), and oxynitrides, the interface's own dipole and the other properties are unchecked.", "properties": {"barrier for holes": {"bar": "missed, with an error in a change of 0.63 eV, where 0.5 was allowed and predicting no change gives 1.03", "least_change_taken_as_resolved": "0.65 eV"}}, "failed": {"barrier for electrons": "an error in a change of 1.63 eV, against a bar of 0.50 and 1.60 for predicting no change"}}, "known_limit": "Against 12 measured cases on GaN and SiC, ten of this method's conduction edges were within about 0.8 eV, as often high as low. MgO's was about 3 eV too low, and that of an oxide of Al and Ti 1.5 eV too high. So a change in the barrier for electrons between insulators was no better than predicting none.", "caveats": ["By our own rule, a cell is partly crystallised if its cations' strongest Bragg peak is over half a perfect crystal's. Glassy ones have 0.15 to 0.4 of it, and some lie between.", "The hybrid's gaps of these glasses can miss those of real films by about 2 eV either way. Silica's is 9.9 eV against a measured 8.9 (Afanas'ev and Stesmans, 2000), and MgO's barriers on GaN are 2.3 eV for holes and 0.1 for electrons, against a measured 1.2 and 2.8 (Supardan and colleagues, 2019)."], "quench_ps": 13.8, "partly_crystallised": false, "strongest_bragg_peak_of_the_cations": 0.208, "barriers_ev": {"electrons": -0.228, "holes": 1.363}, "r2scan_gap_at_one_k_point_ev": 0.017, "largest_force_left_ev_angstrom": 0.084, "structure_from_learned_potential": {"lattice_angstrom": [[9.228, 5.328, 0.0], [-9.228, 5.328, 0.0], [0.0, 0.0, 44.72]], "sites_fractional": [["Si", 0.0021, 0.5033, 0.6128], ["Si", 0.1693, 0.8357, 0.6121], ["Si", 0.0024, 0.0012, 0.6151], ["Si", 0.17, 0.338, 0.6143], ["Si", 0.3306, 0.6693, 0.614], ["Si", 0.3337, 0.1704, 0.6132], ["Si", 0.5037, 0.5099, 0.6119], ["Si", 0.6654, 0.8409, 0.6145], ["Si", 0.5012, 0.0096, 0.6136], ["Si", 0.6689, 0.341, 0.6117], ["Si", 0.8378, 0.6749, 0.6115], ["Si", 0.8343, 0.1732, 0.6152], ["C", 0.167, 0.6686, 0.5979], ["C", 0.3347, 0.0047, 0.5983], ["C", 0.1668, 0.1691, 0.5995], ["C", 0.3349, 0.5053, 0.5987], ["C", 0.498, 0.8386, 0.5995], ["C", 0.5006, 0.3389, 0.5983], ["C", 0.6702, 0.6754, 0.5982], ["C", 0.8357, 0.0054, 0.6004], ["C", 0.6689, 0.1728, 0.5986], ["C", 0.8357, 0.5055, 0.5981], ["C", 0.0039, 0.8384, 0.5981], ["C", 0.0015, 0.3356, 0.5992], ["Si", 0.1669, 0.6667, 0.5566], ["Si", 0.3337, 0.0007, 0.5567], ["Si", 0.1662, 0.1668, 0.5574], ["Si", 0.3332, 0.5009, 0.5569], ["Si", 0.4994, 0.8342, 0.5574], ["Si", 0.4997, 0.3341, 0.5566], ["Si", 0.6672, 0.6686, 0.5566], ["Si", 0.834, 0.0013, 0.5578], ["Si", 0.6671, 0.1674, 0.5569], ["Si", 0.8338, 0.5007, 0.5565], ["Si", 0.0007, 0.8345, 0.5566], ["Si", 0.0001, 0.3331, 0.5573], ["C", 0.1667, 0.5, 0.5425], ["C", 0.3333, 0.8333, 0.5425], ["C", 0.1667, 1.0, 0.5425], ["C", 0.3333, 0.3333, 0.5425], ["C", 0.5, 0.6667, 0.5425], ["C", 0.5, 0.1667, 0.5425], ["C", 0.6667, 0.5, 0.5425], ["C", 0.8333, 0.8333, 0.5425], ["C", 0.6667, 1.0, 0.5425], ["C", 0.8333, 0.3333, 0.5425], ["C", 0.0, 0.6667, 0.5425], ["C", 0.0, 0.1667, 0.5425], ["Si", 0.1667, 0.5, 0.5002], ["Si", 0.3333, 0.8333, 0.5002], ["Si", 0.1667, 1.0, 0.5002], ["Si", 0.3333, 0.3333, 0.5002], ["Si", 0.5, 0.6667, 0.5002], ["Si", 0.5, 0.1667, 0.5002], ["Si", 0.6667, 0.5, 0.5002], ["Si", 0.8333, 0.8333, 0.5002], ["Si", 0.6667, 1.0, 0.5002], ["Si", 0.8333, 0.3333, 0.5002], ["Si", 0.0, 0.6667, 0.5002], ["Si", 0.0, 0.1667, 0.5002], ["C", 0.1667, 0.6667, 0.4861], ["C", 0.3333, 0.0, 0.4861], ["C", 0.1667, 0.1667, 0.4861], ["C", 0.3333, 0.5, 0.4861], ["C", 0.5, 0.8333, 0.4861], ["C", 0.5, 0.3333, 0.4861], ["C", 0.6667, 0.6667, 0.4861], ["C", 0.8333, 0.0, 0.4861], ["C", 0.6667, 0.1667, 0.4861], ["C", 0.8333, 0.5, 0.4861], ["C", 0.0, 0.8333, 0.4861], ["C", 0.0, 0.3333, 0.4861], ["Si", 0.1667, 0.6667, 0.4439], ["Si", 0.3333, 0.0, 0.4439], ["Si", 0.1667, 0.1667, 0.4439], ["Si", 0.3333, 0.5, 0.4439], ["Si", 0.5, 0.8333, 0.4439], ["Si", 0.5, 0.3333, 0.4439], ["Si", 0.6667, 0.6667, 0.4439], ["Si", 0.8333, 0.0, 0.4439], ["Si", 0.6667, 0.1667, 0.4439], ["Si", 0.8333, 0.5, 0.4439], ["Si", 0.0, 0.8333, 0.4439], ["Si", 0.0, 0.3333, 0.4439], ["C", 1.0, 0.5, 0.4299], ["C", 0.1667, 0.8333, 0.4299], ["C", 0.0, 0.0, 0.4299], ["C", 0.1667, 0.3333, 0.4299], ["C", 0.3333, 0.6667, 0.4299], ["C", 0.3333, 0.1667, 0.4299], ["C", 0.5, 0.5, 0.4299], ["C", 0.6667, 0.8333, 0.4299], ["C", 0.5, 1.0, 0.4299], ["C", 0.6667, 0.3333, 0.4299], ["C", 0.8333, 0.6667, 0.4299], ["C", 0.8333, 0.1667, 0.4299], ["Si", 1.0, 0.5, 0.3876], ["Si", 0.1667, 0.8333, 0.3876], ["Si", 0.0, 0.0, 0.3876], ["Si", 0.1667, 0.3333, 0.3876], ["Si", 0.3333, 0.6667, 0.3876], ["Si", 0.3333, 0.1667, 0.3876], ["Si", 0.5, 0.5, 0.3876], ["Si", 0.6667, 0.8333, 0.3876], ["Si", 0.5, 1.0, 0.3876], ["Si", 0.6667, 0.3333, 0.3876], ["Si", 0.8333, 0.6667, 0.3876], ["Si", 0.8333, 0.1667, 0.3876], ["C", 0.1667, 0.6667, 0.3735], ["C", 0.3333, 0.0, 0.3735], ["C", 0.1667, 0.1667, 0.3735], ["C", 0.3333, 0.5, 0.3735], ["C", 0.5, 0.8333, 0.3735], ["C", 0.5, 0.3333, 0.3735], ["C", 0.6667, 0.6667, 0.3735], ["C", 0.8333, 0.0, 0.3735], ["C", 0.6667, 0.1667, 0.3735], ["C", 0.8333, 0.5, 0.3735], ["C", 0.0, 0.8333, 0.3735], ["C", 0.0, 0.3333, 0.3735], ["H", 0.1667, 0.6667, 0.3496], ["H", 0.3333, 0.0, 0.3496], ["H", 0.1667, 0.1667, 0.3496], ["H", 0.3333, 0.5, 0.3496], ["H", 0.5, 0.8333, 0.3496], ["H", 0.5, 0.3333, 0.3496], ["H", 0.6667, 0.6667, 0.3496], ["H", 0.8333, 0.0, 0.3496], ["H", 0.6667, 0.1667, 0.3496], ["H", 0.8333, 0.5, 0.3496], ["H", 0.0, 0.8333, 0.3496], ["H", 0.0, 0.3333, 0.3496], ["Si", 0.9969, 0.4979, 0.9986], ["Si", 0.1633, 0.8305, 0.9986], ["Si", 0.9982, 0.9976, 0.9994], ["Si", 0.1628, 0.3287, 0.0005], ["Si", 0.3272, 0.6622, 0.0016], ["Si", 0.3341, 0.1647, 0.9989], ["Si", 0.4974, 0.4973, 0.0003], ["Si", 0.6633, 0.8325, 0.998], ["Si", 0.4958, 0.9953, 0.9995], ["Si", 0.6659, 0.3327, 0.0003], ["Si", 0.8341, 0.6668, 0.9988], ["Si", 0.8326, 0.165, 0.9989], ["C", 0.1618, 0.6647, 0.0141], ["C", 0.3303, 0.9965, 0.0136], ["C", 0.166, 0.1642, 0.0136], ["C", 0.33, 0.4964, 0.0146], ["C", 0.4971, 0.8301, 0.0139], ["C", 0.4986, 0.3316, 0.0143], ["C", 0.666, 0.6667, 0.0128], ["C", 0.8309, 0.9979, 0.0133], ["C", 0.6644, 0.1635, 0.0133], ["C", 0.833, 0.5, 0.0139], ["C", 0.9991, 0.832, 0.0138], ["C", 0.9977, 0.3321, 0.0137], ["Si", 0.1653, 0.6664, 0.0561], ["Si", 0.3326, 0.9992, 0.0558], ["Si", 0.1666, 0.166, 0.0559], ["Si", 0.3327, 0.4992, 0.0565], ["Si", 0.4999, 0.8331, 0.056], ["Si", 0.4997, 0.3329, 0.0562], ["Si", 0.667, 0.6671, 0.0555], ["Si", 0.8327, 0.9994, 0.0557], ["Si", 0.6663, 0.166, 0.0557], ["Si", 0.8336, 0.5004, 0.0559], ["Si", 1.0, 0.8329, 0.0559], ["Si", 0.9994, 0.3332, 0.056], ["C", 0.1667, 0.5, 0.0703], ["C", 0.3333, 0.8333, 0.0703], ["C", 0.1667, 1.0, 0.0703], ["C", 0.3333, 0.3333, 0.0703], ["C", 0.5, 0.6667, 0.0703], ["C", 0.5, 0.1667, 0.0703], ["C", 0.6667, 0.5, 0.0703], ["C", 0.8333, 0.8333, 0.0703], ["C", 0.6667, 1.0, 0.0703], ["C", 0.8333, 0.3333, 0.0703], ["C", 0.0, 0.6667, 0.0703], ["C", 0.0, 0.1667, 0.0703], ["Si", 0.1667, 0.5, 0.1126], ["Si", 0.3333, 0.8333, 0.1126], ["Si", 0.1667, 1.0, 0.1126], ["Si", 0.3333, 0.3333, 0.1126], ["Si", 0.5, 0.6667, 0.1126], ["Si", 0.5, 0.1667, 0.1126], ["Si", 0.6667, 0.5, 0.1126], ["Si", 0.8333, 0.8333, 0.1126], ["Si", 0.6667, 1.0, 0.1126], ["Si", 0.8333, 0.3333, 0.1126], ["Si", 0.0, 0.6667, 0.1126], ["Si", 0.0, 0.1667, 0.1126], ["C", 0.1667, 0.6667, 0.1267], ["C", 0.3333, 0.0, 0.1267], ["C", 0.1667, 0.1667, 0.1267], ["C", 0.3333, 0.5, 0.1267], ["C", 0.5, 0.8333, 0.1267], ["C", 0.5, 0.3333, 0.1267], ["C", 0.6667, 0.6667, 0.1267], ["C", 0.8333, 0.0, 0.1267], ["C", 0.6667, 0.1667, 0.1267], ["C", 0.8333, 0.5, 0.1267], ["C", 0.0, 0.8333, 0.1267], ["C", 0.0, 0.3333, 0.1267], ["Si", 0.1667, 0.6667, 0.1689], ["Si", 0.3333, 0.0, 0.1689], ["Si", 0.1667, 0.1667, 0.1689], ["Si", 0.3333, 0.5, 0.1689], ["Si", 0.5, 0.8333, 0.1689], ["Si", 0.5, 0.3333, 0.1689], ["Si", 0.6667, 0.6667, 0.1689], ["Si", 0.8333, 0.0, 0.1689], ["Si", 0.6667, 0.1667, 0.1689], ["Si", 0.8333, 0.5, 0.1689], ["Si", 0.0, 0.8333, 0.1689], ["Si", 0.0, 0.3333, 0.1689], ["C", 1.0, 0.5, 0.1829], ["C", 0.1667, 0.8333, 0.1829], ["C", 0.0, 0.0, 0.1829], ["C", 0.1667, 0.3333, 0.1829], ["C", 0.3333, 0.6667, 0.1829], ["C", 0.3333, 0.1667, 0.1829], ["C", 0.5, 0.5, 0.1829], ["C", 0.6667, 0.8333, 0.1829], ["C", 0.5, 1.0, 0.1829], ["C", 0.6667, 0.3333, 0.1829], ["C", 0.8333, 0.6667, 0.1829], ["C", 0.8333, 0.1667, 0.1829], ["Si", 1.0, 0.5, 0.2252], ["Si", 0.1667, 0.8333, 0.2252], ["Si", 0.0, 0.0, 0.2252], ["Si", 0.1667, 0.3333, 0.2252], ["Si", 0.3333, 0.6667, 0.2252], ["Si", 0.3333, 0.1667, 0.2252], ["Si", 0.5, 0.5, 0.2252], ["Si", 0.6667, 0.8333, 0.2252], ["Si", 0.5, 1.0, 0.2252], ["Si", 0.6667, 0.3333, 0.2252], ["Si", 0.8333, 0.6667, 0.2252], ["Si", 0.8333, 0.1667, 0.2252], ["C", 0.1667, 0.6667, 0.2393], ["C", 0.3333, 0.0, 0.2393], ["C", 0.1667, 0.1667, 0.2393], ["C", 0.3333, 0.5, 0.2393], ["C", 0.5, 0.8333, 0.2393], ["C", 0.5, 0.3333, 0.2393], ["C", 0.6667, 0.6667, 0.2393], ["C", 0.8333, 0.0, 0.2393], ["C", 0.6667, 0.1667, 0.2393], ["C", 0.8333, 0.5, 0.2393], ["C", 0.0, 0.8333, 0.2393], ["C", 0.0, 0.3333, 0.2393], ["H", 0.1667, 0.6667, 0.2632], ["H", 0.3333, 0.0, 0.2632], ["H", 0.1667, 0.1667, 0.2632], ["H", 0.3333, 0.5, 0.2632], ["H", 0.5, 0.8333, 0.2632], ["H", 0.5, 0.3333, 0.2632], ["H", 0.6667, 0.6667, 0.2632], ["H", 0.8333, 0.0, 0.2632], ["H", 0.6667, 0.1667, 0.2632], ["H", 0.8333, 0.5, 0.2632], ["H", 0.0, 0.8333, 0.2632], ["H", 0.0, 0.3333, 0.2632], ["O", 0.6682, 0.2013, 0.6961], ["Sn", 0.2763, 0.8948, 0.8669], ["O", 0.9476, 0.4486, 0.8383], ["O", 0.4052, 0.1079, 0.7174], ["O", 0.9835, 0.6596, 0.9139], ["Zr", 0.2328, 0.9979, 0.744], ["O", 0.4383, 0.8544, 0.696], ["O", 0.0557, 0.0842, 0.8509], ["Zr", 0.426, 0.0981, 0.9285], ["O", 0.1849, 0.6688, 0.8005], ["O", 0.4337, 0.0927, 0.8789], ["O", 0.823, 0.1829, 0.6513], ["Zr", 0.8949, 0.3685, 0.684], ["O", 0.1815, 0.3459, 0.65], ["Sn", 0.8379, 0.9881, 0.8705], ["O", 0.0949, 0.4418, 0.7666], ["O", 0.8925, 0.8818, 0.8992], ["Sn", 0.0467, 0.1088, 0.806], ["Sn", 0.9727, 0.3002, 0.9324], ["O", 0.1287, 0.586, 0.707], ["O", 0.8824, 0.0092, 0.7738], ["O", 0.1334, 0.8617, 0.7047], ["O", 0.9519, 0.2263, 0.814], ["Sn", 0.1239, 0.6246, 0.7523], ["O", 0.2134, 0.3286, 0.8021], ["O", 0.1953, 0.079, 0.7848], ["Zr", 0.5588, 0.4612, 0.881], ["O", 0.7831, 0.2487, 0.7716], ["O", 0.4433, 0.0914, 0.7737], ["O", 0.8259, 0.4967, 0.7002], ["O", 0.9953, 0.4952, 0.9616], ["Sn", 0.3337, 0.4817, 0.681], ["O", 0.9662, 0.2808, 0.7127], ["Sn", 0.3327, 0.4862, 0.9397], ["O", 0.3454, 0.1605, 0.963], ["O", 0.6076, 0.2225, 0.8321], ["Zr", 0.6675, 0.2244, 0.8789], ["O", 0.5377, 0.5982, 0.8519], ["O", 0.6984, 0.6854, 0.7705], ["O", 0.1544, 0.4734, 0.9184], ["Sn", 0.9747, 0.5951, 0.8681], ["O", 0.2703, 0.5185, 0.8427], ["Sn", 0.2372, 0.7614, 0.682], ["O", 0.1996, 0.0358, 0.9092], ["Zr", 0.0013, 0.8664, 0.9306], ["O", 0.4181, 0.8376, 0.8457], ["Zr", 0.1029, 0.4502, 0.812], ["O", 0.0636, 0.0397, 0.7262], ["Sn", 0.3779, 0.8492, 0.7993], ["O", 0.4871, 0.9845, 0.9628], ["O", 0.8262, 0.9759, 0.6967], ["O", 0.0643, 0.8024, 0.8573], ["Zr", 0.6399, 0.9832, 0.6833], ["O", 0.8164, 0.9107, 0.8277], ["O", 0.4876, 0.4924, 0.9641], ["Sn", 0.6926, 0.5418, 0.675], ["O", 0.3484, 0.3818, 0.903], ["O", 0.509, 0.0343, 0.6499], ["Zr", 0.4115, 0.6816, 0.8696], ["O", 0.8427, 0.6851, 0.6477], ["O", 0.0119, 0.9924, 0.6508], ["O", 0.0026, 0.1779, 0.9006], ["O", 0.9997, 0.5002, 0.6486], ["O", 0.3376, 0.1714, 0.6492], ["Sn", 0.7461, 0.1741, 0.8126], ["Sn", 0.1955, 0.1939, 0.8837], ["O", 0.6537, 0.854, 0.65], ["O", 0.8523, 0.362, 0.9081], ["O", 0.6722, 0.3417, 0.9643], ["O", 0.6306, 0.8603, 0.8874], ["O", 0.7805, 0.7097, 0.7053], ["O", 0.3139, 0.6591, 0.6502], ["O", 0.1588, 0.3265, 0.9634], ["Sn", 0.8947, 0.0979, 0.7339], ["O", 0.4647, 0.6924, 0.7957], ["Sn", 0.9652, 0.8973, 0.6908], ["O", 0.3635, 0.2806, 0.8505], ["Sn", 0.6864, 0.8356, 0.7925], ["O", 0.6571, 0.8355, 0.9616], ["O", 0.5111, 0.3889, 0.6935], ["Sn", 0.6128, 0.1791, 0.7441], ["O", 0.8453, 0.6704, 0.9621], ["O", 0.5678, 0.3046, 0.9106], ["O", 0.2842, 0.8357, 0.755], ["O", 0.7505, 0.4695, 0.8714], ["Sn", 0.5687, 0.8921, 0.929], ["Sn", 0.4122, 0.182, 0.8124], ["O", 0.5165, 0.5321, 0.648], ["O", 0.8384, 0.1648, 0.9625], ["Zr", 0.7692, 0.5832, 0.7439], ["Zr", 0.4127, 0.4873, 0.8135], ["O", 0.6023, 0.9708, 0.7964], ["O", 0.6612, 0.5822, 0.9141], ["O", 0.6693, 0.3561, 0.6482], ["O", 0.4139, 0.6781, 0.9161], ["O", 0.6245, 0.0917, 0.9154], ["O", 0.3085, 0.9726, 0.8232], ["O", 0.7617, 0.122, 0.8574], ["O", 0.5045, 0.3827, 0.7984], ["O", 0.672, 0.0249, 0.732], ["Zr", 0.1835, 0.6761, 0.93], ["Zr", 0.7688, 0.4873, 0.9314], ["O", 0.6448, 0.3783, 0.7466], ["O", 0.3101, 0.6476, 0.9652], ["O", 0.1565, 0.8201, 0.9615], ["O", 0.342, 0.8786, 0.9143], ["O", 0.1736, 0.8332, 0.6479], ["Sn", 0.4923, 0.2027, 0.6777], ["O", 0.9692, 0.6707, 0.7568], ["O", 0.9976, 0.9898, 0.9633], ["O", 0.1941, 0.6703, 0.881]]}, "structure_after_r2scan": {"lattice_angstrom": [[9.228, 5.328, 0.0], [-9.228, 5.328, 0.0], [0.0, 0.0, 44.72]], "sites_fractional": [["Si", 0.0026, 0.5026, 0.6132], ["Si", 0.1706, 0.8351, 0.6126], ["Si", 0.004, 0.0006, 0.6152], ["Si", 0.1704, 0.3367, 0.6144], ["Si", 0.3316, 0.668, 0.6139], ["Si", 0.3351, 0.17, 0.6136], ["Si", 0.5046, 0.508, 0.6121], ["Si", 0.6661, 0.8391, 0.6145], ["Si", 0.5022, 0.0082, 0.6138], ["Si", 0.6695, 0.3393, 0.6118], ["Si", 0.8387, 0.6741, 0.6119], ["Si", 0.8351, 0.1714, 0.6153], ["C", 0.1667, 0.667, 0.5982], ["C", 0.3346, 0.0031, 0.5986], ["C", 0.1669, 0.1675, 0.5997], ["C", 0.3349, 0.5029, 0.5989], ["C", 0.4975, 0.8367, 0.5997], ["C", 0.5006, 0.337, 0.5986], ["C", 0.6699, 0.6733, 0.5985], ["C", 0.8355, 0.0031, 0.6005], ["C", 0.6687, 0.1707, 0.5989], ["C", 0.8355, 0.504, 0.5984], ["C", 0.0039, 0.8366, 0.5984], ["C", 0.0012, 0.3339, 0.5994], ["Si", 0.1672, 0.6669, 0.5566], ["Si", 0.3341, 0.0009, 0.5568], ["Si", 0.1668, 0.167, 0.5573], ["Si", 0.3337, 0.5009, 0.5569], ["Si", 0.4997, 0.8343, 0.5573], ["Si", 0.5001, 0.334, 0.5567], ["Si", 0.6677, 0.6686, 0.5567], ["Si", 0.8345, 0.0012, 0.5578], ["Si", 0.6676, 0.1675, 0.5569], ["Si", 0.8343, 0.501, 0.5565], ["Si", 0.0012, 0.8346, 0.5567], ["Si", 0.0005, 0.3333, 0.5573], ["C", 0.1667, 0.5, 0.5425], ["C", 0.3333, 0.8333, 0.5425], ["C", 0.1667, 1.0, 0.5425], ["C", 0.3333, 0.3333, 0.5425], ["C", 0.5, 0.6667, 0.5425], ["C", 0.5, 0.1667, 0.5425], ["C", 0.6667, 0.5, 0.5425], ["C", 0.8333, 0.8333, 0.5425], ["C", 0.6667, 1.0, 0.5425], ["C", 0.8333, 0.3333, 0.5425], ["C", 0.0, 0.6667, 0.5425], ["C", 0.0, 0.1667, 0.5425], ["Si", 0.1667, 0.5, 0.5002], ["Si", 0.3333, 0.8333, 0.5002], ["Si", 0.1667, 1.0, 0.5002], ["Si", 0.3333, 0.3333, 0.5002], ["Si", 0.5, 0.6667, 0.5002], ["Si", 0.5, 0.1667, 0.5002], ["Si", 0.6667, 0.5, 0.5002], ["Si", 0.8333, 0.8333, 0.5002], ["Si", 0.6667, 1.0, 0.5002], ["Si", 0.8333, 0.3333, 0.5002], ["Si", 0.0, 0.6667, 0.5002], ["Si", 0.0, 0.1667, 0.5002], ["C", 0.1667, 0.6667, 0.4861], ["C", 0.3333, 0.0, 0.4861], ["C", 0.1667, 0.1667, 0.4861], ["C", 0.3333, 0.5, 0.4861], ["C", 0.5, 0.8333, 0.4861], ["C", 0.5, 0.3333, 0.4861], ["C", 0.6667, 0.6667, 0.4861], ["C", 0.8333, 0.0, 0.4861], ["C", 0.6667, 0.1667, 0.4861], ["C", 0.8333, 0.5, 0.4861], ["C", 0.0, 0.8333, 0.4861], ["C", 0.0, 0.3333, 0.4861], ["Si", 0.1667, 0.6667, 0.4439], ["Si", 0.3333, 0.0, 0.4439], ["Si", 0.1667, 0.1667, 0.4439], ["Si", 0.3333, 0.5, 0.4439], ["Si", 0.5, 0.8333, 0.4439], ["Si", 0.5, 0.3333, 0.4439], ["Si", 0.6667, 0.6667, 0.4439], ["Si", 0.8333, 0.0, 0.4439], ["Si", 0.6667, 0.1667, 0.4439], ["Si", 0.8333, 0.5, 0.4439], ["Si", 0.0, 0.8333, 0.4439], ["Si", 0.0, 0.3333, 0.4439], ["C", 1.0, 0.5, 0.4299], ["C", 0.1667, 0.8333, 0.4299], ["C", 0.0, 0.0, 0.4299], ["C", 0.1667, 0.3333, 0.4299], ["C", 0.3333, 0.6667, 0.4299], ["C", 0.3333, 0.1667, 0.4299], ["C", 0.5, 0.5, 0.4299], ["C", 0.6667, 0.8333, 0.4299], ["C", 0.5, 1.0, 0.4299], ["C", 0.6667, 0.3333, 0.4299], ["C", 0.8333, 0.6667, 0.4299], ["C", 0.8333, 0.1667, 0.4299], ["Si", 1.0, 0.5, 0.3876], ["Si", 0.1667, 0.8333, 0.3876], ["Si", 0.0, 0.0, 0.3876], ["Si", 0.1667, 0.3333, 0.3876], ["Si", 0.3333, 0.6667, 0.3876], ["Si", 0.3333, 0.1667, 0.3876], ["Si", 0.5, 0.5, 0.3876], ["Si", 0.6667, 0.8333, 0.3876], ["Si", 0.5, 1.0, 0.3876], ["Si", 0.6667, 0.3333, 0.3876], ["Si", 0.8333, 0.6667, 0.3876], ["Si", 0.8333, 0.1667, 0.3876], ["C", 0.1667, 0.6667, 0.3735], ["C", 0.3333, 0.0, 0.3735], ["C", 0.1667, 0.1667, 0.3735], ["C", 0.3333, 0.5, 0.3735], ["C", 0.5, 0.8333, 0.3735], ["C", 0.5, 0.3333, 0.3735], ["C", 0.6667, 0.6667, 0.3735], ["C", 0.8333, 0.0, 0.3735], ["C", 0.6667, 0.1667, 0.3735], ["C", 0.8333, 0.5, 0.3735], ["C", 0.0, 0.8333, 0.3735], ["C", 0.0, 0.3333, 0.3735], ["H", 0.1667, 0.6667, 0.3496], ["H", 0.3333, 0.0, 0.3496], ["H", 0.1667, 0.1667, 0.3496], ["H", 0.3333, 0.5, 0.3496], ["H", 0.5, 0.8333, 0.3496], ["H", 0.5, 0.3333, 0.3496], ["H", 0.6667, 0.6667, 0.3496], ["H", 0.8333, 0.0, 0.3496], ["H", 0.6667, 0.1667, 0.3496], ["H", 0.8333, 0.5, 0.3496], ["H", 0.0, 0.8333, 0.3496], ["H", 0.0, 0.3333, 0.3496], ["Si", 0.9979, 0.4967, 0.9987], ["Si", 0.1641, 0.8289, 0.9986], ["Si", 0.9982, 0.9959, 0.9994], ["Si", 0.1635, 0.3273, 0.0007], ["Si", 0.3282, 0.6609, 0.0012], ["Si", 0.3352, 0.1632, 0.9988], ["Si", 0.4972, 0.4956, 0.0005], ["Si", 0.6628, 0.8314, 0.998], ["Si", 0.4973, 0.9957, 0.0], ["Si", 0.6666, 0.3319, 0.0004], ["Si", 0.8336, 0.6644, 0.9985], ["Si", 0.8335, 0.1642, 0.9992], ["C", 0.1627, 0.6631, 0.014], ["C", 0.33, 0.9949, 0.0138], ["C", 0.166, 0.162, 0.0135], ["C", 0.3299, 0.495, 0.0147], ["C", 0.4967, 0.8285, 0.0139], ["C", 0.4986, 0.3298, 0.0144], ["C", 0.6656, 0.6649, 0.0127], ["C", 0.8305, 0.9959, 0.0133], ["C", 0.6653, 0.1629, 0.0137], ["C", 0.8331, 0.4985, 0.014], ["C", 0.9985, 0.8297, 0.0137], ["C", 0.9981, 0.3306, 0.0139], ["Si", 0.1659, 0.6665, 0.056], ["Si", 0.3327, 0.9993, 0.0558], ["Si", 0.1671, 0.166, 0.0558], ["Si", 0.3329, 0.4992, 0.0564], ["Si", 0.5, 0.8329, 0.056], ["Si", 0.4999, 0.3328, 0.0561], ["Si", 0.6673, 0.6671, 0.0554], ["Si", 0.8329, 0.9994, 0.0556], ["Si", 0.6669, 0.1663, 0.0558], ["Si", 0.834, 0.5006, 0.0559], ["Si", 0.0001, 0.8329, 0.0558], ["Si", 0.9998, 0.3334, 0.056], ["C", 0.1667, 0.5, 0.0703], ["C", 0.3333, 0.8333, 0.0703], ["C", 0.1667, 1.0, 0.0703], ["C", 0.3333, 0.3333, 0.0703], ["C", 0.5, 0.6667, 0.0703], ["C", 0.5, 0.1667, 0.0703], ["C", 0.6667, 0.5, 0.0703], ["C", 0.8333, 0.8333, 0.0703], ["C", 0.6667, 1.0, 0.0703], ["C", 0.8333, 0.3333, 0.0703], ["C", 0.0, 0.6667, 0.0703], ["C", 0.0, 0.1667, 0.0703], ["Si", 0.1667, 0.5, 0.1126], ["Si", 0.3333, 0.8333, 0.1126], ["Si", 0.1667, 1.0, 0.1126], ["Si", 0.3333, 0.3333, 0.1126], ["Si", 0.5, 0.6667, 0.1126], ["Si", 0.5, 0.1667, 0.1126], ["Si", 0.6667, 0.5, 0.1126], ["Si", 0.8333, 0.8333, 0.1126], ["Si", 0.6667, 1.0, 0.1126], ["Si", 0.8333, 0.3333, 0.1126], ["Si", 0.0, 0.6667, 0.1126], ["Si", 0.0, 0.1667, 0.1126], ["C", 0.1667, 0.6667, 0.1267], ["C", 0.3333, 0.0, 0.1267], ["C", 0.1667, 0.1667, 0.1267], ["C", 0.3333, 0.5, 0.1267], ["C", 0.5, 0.8333, 0.1267], ["C", 0.5, 0.3333, 0.1267], ["C", 0.6667, 0.6667, 0.1267], ["C", 0.8333, 0.0, 0.1267], ["C", 0.6667, 0.1667, 0.1267], ["C", 0.8333, 0.5, 0.1267], ["C", 0.0, 0.8333, 0.1267], ["C", 0.0, 0.3333, 0.1267], ["Si", 0.1667, 0.6667, 0.1689], ["Si", 0.3333, 0.0, 0.1689], ["Si", 0.1667, 0.1667, 0.1689], ["Si", 0.3333, 0.5, 0.1689], ["Si", 0.5, 0.8333, 0.1689], ["Si", 0.5, 0.3333, 0.1689], ["Si", 0.6667, 0.6667, 0.1689], ["Si", 0.8333, 0.0, 0.1689], ["Si", 0.6667, 0.1667, 0.1689], ["Si", 0.8333, 0.5, 0.1689], ["Si", 0.0, 0.8333, 0.1689], ["Si", 0.0, 0.3333, 0.1689], ["C", 1.0, 0.5, 0.1829], ["C", 0.1667, 0.8333, 0.1829], ["C", 0.0, 0.0, 0.1829], ["C", 0.1667, 0.3333, 0.1829], ["C", 0.3333, 0.6667, 0.1829], ["C", 0.3333, 0.1667, 0.1829], ["C", 0.5, 0.5, 0.1829], ["C", 0.6667, 0.8333, 0.1829], ["C", 0.5, 1.0, 0.1829], ["C", 0.6667, 0.3333, 0.1829], ["C", 0.8333, 0.6667, 0.1829], ["C", 0.8333, 0.1667, 0.1829], ["Si", 1.0, 0.5, 0.2252], ["Si", 0.1667, 0.8333, 0.2252], ["Si", 0.0, 0.0, 0.2252], ["Si", 0.1667, 0.3333, 0.2252], ["Si", 0.3333, 0.6667, 0.2252], ["Si", 0.3333, 0.1667, 0.2252], ["Si", 0.5, 0.5, 0.2252], ["Si", 0.6667, 0.8333, 0.2252], ["Si", 0.5, 1.0, 0.2252], ["Si", 0.6667, 0.3333, 0.2252], ["Si", 0.8333, 0.6667, 0.2252], ["Si", 0.8333, 0.1667, 0.2252], ["C", 0.1667, 0.6667, 0.2393], ["C", 0.3333, 0.0, 0.2393], ["C", 0.1667, 0.1667, 0.2393], ["C", 0.3333, 0.5, 0.2393], ["C", 0.5, 0.8333, 0.2393], ["C", 0.5, 0.3333, 0.2393], ["C", 0.6667, 0.6667, 0.2393], ["C", 0.8333, 0.0, 0.2393], ["C", 0.6667, 0.1667, 0.2393], ["C", 0.8333, 0.5, 0.2393], ["C", 0.0, 0.8333, 0.2393], ["C", 0.0, 0.3333, 0.2393], ["H", 0.1667, 0.6667, 0.2632], ["H", 0.3333, 0.0, 0.2632], ["H", 0.1667, 0.1667, 0.2632], ["H", 0.3333, 0.5, 0.2632], ["H", 0.5, 0.8333, 0.2632], ["H", 0.5, 0.3333, 0.2632], ["H", 0.6667, 0.6667, 0.2632], ["H", 0.8333, 0.0, 0.2632], ["H", 0.6667, 0.1667, 0.2632], ["H", 0.8333, 0.5, 0.2632], ["H", 0.0, 0.8333, 0.2632], ["H", 0.0, 0.3333, 0.2632], ["O", 0.6674, 0.1906, 0.6967], ["Sn", 0.2734, 0.878, 0.8646], ["O", 0.9475, 0.4363, 0.8383], ["O", 0.4024, 0.0984, 0.7168], ["O", 0.9818, 0.6501, 0.9137], ["Zr", 0.2327, 0.9872, 0.7429], ["O", 0.4367, 0.8459, 0.6965], ["O", 0.0534, 0.0698, 0.8504], ["Zr", 0.4231, 0.0831, 0.9292], ["O", 0.1885, 0.6583, 0.8008], ["O", 0.4293, 0.0667, 0.88], ["O", 0.8235, 0.1774, 0.6516], ["Zr", 0.8963, 0.3598, 0.6837], ["O", 0.1779, 0.3403, 0.6504], ["Sn", 0.8343, 0.9697, 0.8694], ["O", 0.0999, 0.4312, 0.7665], ["O", 0.8904, 0.8692, 0.8992], ["Sn", 0.0536, 0.1026, 0.8054], ["Sn", 0.9729, 0.2871, 0.9317], ["O", 0.1287, 0.5741, 0.7065], ["O", 0.8877, 0.9992, 0.7736], ["O", 0.1278, 0.8452, 0.7052], ["O", 0.9541, 0.2146, 0.8141], ["Sn", 0.1228, 0.6106, 0.7516], ["O", 0.2171, 0.3188, 0.8019], ["O", 0.2003, 0.0697, 0.7843], ["Zr", 0.5529, 0.4416, 0.8802], ["O", 0.7841, 0.2428, 0.7727], ["O", 0.4463, 0.0745, 0.7737], ["O", 0.8245, 0.4851, 0.7006], ["O", 0.9975, 0.4937, 0.9618], ["Sn", 0.3354, 0.4758, 0.6798], ["O", 0.9626, 0.2708, 0.7133], ["Sn", 0.3316, 0.4737, 0.939], ["O", 0.3464, 0.1559, 0.9629], ["O", 0.6042, 0.2044, 0.8329], ["Zr", 0.6655, 0.2067, 0.8794], ["O", 0.5363, 0.5822, 0.8515], ["O", 0.6978, 0.6685, 0.7714], ["O", 0.1525, 0.4637, 0.9184], ["Sn", 0.9718, 0.5828, 0.8677], ["O", 0.2732, 0.5073, 0.842], ["Sn", 0.2357, 0.751, 0.6814], ["O", 0.1974, 0.0189, 0.9098], ["Zr", 0.9973, 0.8561, 0.9315], ["O", 0.4179, 0.8235, 0.8446], ["Zr", 0.1042, 0.4403, 0.8118], ["O", 0.0635, 0.0275, 0.7254], ["Sn", 0.3815, 0.839, 0.7977], ["O", 0.4902, 0.9865, 0.9638], ["O", 0.824, 0.9622, 0.6964], ["O", 0.0609, 0.788, 0.8561], ["Zr", 0.6384, 0.9735, 0.6833], ["O", 0.8102, 0.8875, 0.8279], ["O", 0.4857, 0.4872, 0.9645], ["Sn", 0.6938, 0.5339, 0.675], ["O", 0.3439, 0.3626, 0.9035], ["O", 0.5088, 0.029, 0.6504], ["Zr", 0.4146, 0.6702, 0.869], ["O", 0.8438, 0.6825, 0.6485], ["O", 0.0143, 0.9912, 0.651], ["O", 0.0053, 0.164, 0.9012], ["O", 0.0004, 0.4986, 0.6491], ["O", 0.3393, 0.1702, 0.6497], ["Sn", 0.7483, 0.1639, 0.813], ["Sn", 0.1929, 0.1751, 0.8837], ["O", 0.6515, 0.8466, 0.6501], ["O", 0.852, 0.35, 0.9083], ["O", 0.6731, 0.3396, 0.9645], ["O", 0.6284, 0.8476, 0.887], ["O", 0.7815, 0.6994, 0.7057], ["O", 0.3139, 0.6532, 0.6504], ["O", 0.1591, 0.3219, 0.9636], ["Sn", 0.8988, 0.0857, 0.733], ["O", 0.4679, 0.6843, 0.7942], ["Sn", 0.963, 0.8841, 0.6895], ["O", 0.3612, 0.258, 0.8518], ["Sn", 0.6906, 0.826, 0.7913], ["O", 0.6538, 0.8318, 0.9616], ["O", 0.5158, 0.3824, 0.6948], ["Sn", 0.6168, 0.1676, 0.7442], ["O", 0.8441, 0.6646, 0.9618], ["O", 0.5654, 0.2865, 0.9102], ["O", 0.2808, 0.8218, 0.7546], ["O", 0.7499, 0.4565, 0.8722], ["Sn", 0.5593, 0.8756, 0.9283], ["Sn", 0.413, 0.1683, 0.8119], ["O", 0.5169, 0.5251, 0.6486], ["O", 0.8406, 0.1632, 0.963], ["Zr", 0.7662, 0.5665, 0.7437], ["Zr", 0.4172, 0.4814, 0.812], ["O", 0.6075, 0.9605, 0.7971], ["O", 0.652, 0.5625, 0.9138], ["O", 0.6707, 0.3509, 0.6488], ["O", 0.4202, 0.6587, 0.9152], ["O", 0.6297, 0.0795, 0.9159], ["O", 0.3075, 0.9583, 0.8222], ["O", 0.7652, 0.1102, 0.8577], ["O", 0.5078, 0.3716, 0.8001], ["O", 0.6759, 0.0143, 0.7326], ["Zr", 0.1783, 0.6639, 0.9305], ["Zr", 0.7671, 0.4767, 0.9308], ["O", 0.6378, 0.3616, 0.7478], ["O", 0.3112, 0.6422, 0.9648], ["O", 0.1553, 0.8153, 0.9616], ["O", 0.3532, 0.8609, 0.9177], ["O", 0.1743, 0.8304, 0.6484], ["Sn", 0.4935, 0.1959, 0.6776], ["O", 0.9621, 0.6453, 0.7581], ["O", 0.9964, 0.9849, 0.9633], ["O", 0.1943, 0.6632, 0.8813]]}, "definitions": "The barrier for holes is the channel's valence edge less the insulator's, and that for electrons is the insulator's conduction edge less the channel's. By our own rule, the glass's valence edge passes over one filled level for every 20 anions, which in oxides usually puts it 0.2 to 0.7 eV under the highest, and with nitrogen can put it further. Its conduction edge passes over up to as many empty levels that are spread over fewer than ten atoms.", "run_times": ["r²SCAN and HSE06 on the channel's crystal (8 atoms): 8 s on 16 vCPUs (Intel Xeon).", "melt, quench and vibrations of the glass with PET-MAD, 6 runs (105 atoms): 2,007 to 2,516 s each on 4 vCPUs (AMD EPYC).", "r²SCAN relaxation of the glass in the DFT code, 6 runs (105 atoms): 172 to 466 s each on 16 vCPUs (AMD EPYC, Intel Xeon).", "levels of the glass in the DFT code, once with HSE06 and twice with dielectric-dependent PBE0, 6 runs (105 atoms): 337 to 797 s each on 16 vCPUs (AMD EPYC, Intel Xeon).", "melt and quench of the insulator on the channel with PET-MAD, 10 runs (279 atoms): 1,041 to 1,678 s each on 16 vCPUs (AMD EPYC).", "r²SCAN relaxation of the stack in the DFT code, 10 runs (375 atoms): 223 to 740 s each on 16 vCPUs (Intel Xeon)."]}